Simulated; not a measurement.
{"formula": "BaPdAu11", "space_group": "C2/m", "property": "Mössbauer parameters", "of": {"nucleus": "197Au"}, "method": {"name": "r²SCAN", "program": "dft", "known_error": "Those of linear gold(I) were 11 to 38% too small, and those of square-planar gold(III) up to 1.9 mm/s off, most of all where the measured one is near zero."}, "notes": ["Spin–orbit coupling is left out, which can move the gradients at and beside Au. In our tests it moved some heavy elements' by next to nothing, and Bi's in Bi₂Se₃ by over half.", "Where the asymmetry is near 1, the signs and Vzz's axis say little."], "structure": {"cell": {"a": 5.706, "b": 13.435, "c": 7.137, "beta": 112}, "sites": [["Ba", "2a", 0, 0, 0], ["Pd", "2c", 0, 0, 0.5], ["Au", "2d", 0, 0.5, 0.5], ["Au", "4e", 0.25, 0.25, 0], ["Au", "8j", 0.1093, 0.3904, 0.2211], ["Au", "8j", 0.1515, 0.174, 0.3557]], "relaxed_in": "r²SCAN", "starting_structure": "a calculated one from the Alexandria database"}, "values": {"sites": {"Au1": {"isomer_shift_mm_per_s": null, "quadrupole_splitting_mm_per_s": -2.65, "Vzz_1e21_V_per_m2": -23.2, "asymmetry": 0.7, "Vzz_axis": "at 41° to its shortest bond (to Au)"}, "Au2": {"isomer_shift_mm_per_s": null, "quadrupole_splitting_mm_per_s": 2.18, "Vzz_1e21_V_per_m2": 18.2, "asymmetry": 0.89, "Vzz_axis": "at 72° to its shortest bond (to Au)"}, "Au3": {"isomer_shift_mm_per_s": null, "quadrupole_splitting_mm_per_s": -2.41, "Vzz_1e21_V_per_m2": -22.5, "asymmetry": 0.26, "Vzz_axis": "at 31° to its shortest bond (to Au)"}, "Au4": {"isomer_shift_mm_per_s": null, "quadrupole_splitting_mm_per_s": -1.42, "Vzz_1e21_V_per_m2": -12.3, "asymmetry": 0.74, "Vzz_axis": "at 31° to its shortest bond (to Pd)"}}}, "ground_state": {"method": "r²SCAN", "program": "dft", "energy_above_hull_meV_per_atom": 11, "magnetic_order": "none"}, "notes_on_the_results": {"notes": ["The parameters are for atoms at rest. Velocities are for the γ ray of 77.3 keV. The splitting has the sign of eQVzz, for the ground level's tabulated quadrupole moment Q of +547 mb (Stone, IAEA, INDC(NDS)-0833, 2021). A site's number counts its element's sites in the structure's order.", "At Au1 the isomer shift comes out as +0.75 mm/s.", "At Au2 the isomer shift comes out as +0.31 mm/s.", "At Au3 the isomer shift comes out as +0.88 mm/s.", "At Au4 the isomer shift comes out as +0.44 mm/s.", "By Löwdin's projections in the DFT code, Au1's d orbitals hold 9.73 electrons, and dxy + dx²−y² − (dxz + dyz)/2 − dz² is +0.04, with z along the axis of Vzz; Au2's d orbitals hold 9.73 electrons, and dxy + dx²−y² − (dxz + dyz)/2 − dz² is −0.01, with z along the axis of Vzz; Au3's d orbitals hold 9.75 electrons, and dxy + dx²−y² − (dxz + dyz)/2 − dz² is +0.04, with z along the axis of Vzz. These counts move charge from anions to cations, so they compare only between sites with like neighbours, and to about 0.03 electron. A positive imbalance makes Vzz more positive, but uneven p orbitals, which aren't counted, often outweigh it.", "The isomer shift is against a source in Pt, from the density at the nucleus by a straight line that is fitted to the measured shifts of 12 sites. It misses those by nearly a fifth of their range, so the shift isn't given as a value."]}, "run_times": {"this_property": ["r²SCAN single point with electric field gradients (13 atoms, 864 k-points): 73 s on 16 vCPUs (Intel Xeon).", "r²SCAN single point with electric field gradients on a coarser k-mesh as a check (13 atoms, 420 k-points): 80 s on 4 vCPUs (Intel Xeon).", "r²SCAN single point (13 atoms, 420 k-points): 35 s on 16 vCPUs (AMD EPYC).", "Together these used 34 vCPU-minutes."]}}